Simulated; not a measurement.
{"series": "Ions by the loss of Br from TeBrₙ, in the gas", "what_changes": "the number of Br ligands, n", "about": "These values are gathered from the members' own records, and the series may have further members that aren't given here. A pair of members is compared in the methods that have both. The methods disagree on it if two put it in opposite orders, each by more than any stated margin, and it's otherwise too close to tell if one is within that margin. Signs are counted likewise. A percentage is null where the mean size is within the margin. Agreement between methods doesn't show that they're right.", "quantities": [{"quantity": "the threshold at 0 K of dissociative attachment, with the electron on what is lost, in eV", "methods_and_checks": ["A threshold is the least energy that an electron has to bring for the parts at rest, with no barrier or resonance calculated, and a negative one means that the step gives out energy. Single points in PySCF, in a triple-zeta basis with diffuse functions (quadruple zeta for CCSD(T)), on ωB97X-D3(BJ) structures, with a shared spin–orbit shift and, unless the value is vertical, zero-point energy. A member may never have been made. Each ion has the lowest form that any start reached. Other isomers weren't searched for, and may lie lower. Thresholds of attachment aren't checked against measurements."], "members": [{"member": "e⁻ + TeBr → Te + Br⁻", "ωB97M-V": -1.09, "PBE0-D3(BJ)": -0.93, "r²SCAN-D4": -0.99, "B2GP-PLYP-D3(BJ)": -1.06, "CCSD(T)": -1.14}, {"member": "e⁻ + TeBr2 → TeBr + Br⁻", "ωB97M-V": -1.3, "PBE0-D3(BJ)": -1.17, "r²SCAN-D4": -1.23, "B2GP-PLYP-D3(BJ)": -1.22, "CCSD(T)": -1.27}, {"member": "e⁻ + TeBr3 → TeBr2 + Br⁻", "ωB97M-V": -2.28, "PBE0-D3(BJ)": -1.96, "r²SCAN-D4": -1.86, "B2GP-PLYP-D3(BJ)": -2.11, "CCSD(T)": -2.28}, {"member": "e⁻ + TeBr4 → TeBr3 + Br⁻", "ωB97M-V": -1.52, "PBE0-D3(BJ)": -1.42, "r²SCAN-D4": -1.48, "B2GP-PLYP-D3(BJ)": -1.41, "CCSD(T)": -1.46}], "agreement": {"margin": 0.05, "all methods": {"on_each_member's_sign": {"agree": 4, "disagree": 0}, "on_each_pair's_order": {"agree": 6, "disagree": 0}}, "PBE0-D3(BJ) against ωB97M-V": {"on_each_member's_sign": {"agree": 4, "disagree": 0}, "on_each_pair's_order": {"agree": 6, "disagree": 0}, "mean_difference": 0.178, "mean_absolute_difference_as_percent_of_the_mean_size": 11.5, "mean_absolute_difference_in_changes_between_members_as_percent_of_their_mean_size": 18.2}, "r²SCAN-D4 against ωB97M-V": {"on_each_member's_sign": {"agree": 4, "disagree": 0}, "on_each_pair's_order": {"agree": 6, "disagree": 0}, "mean_difference": 0.157, "mean_absolute_difference_as_percent_of_the_mean_size": 10.2, "mean_absolute_difference_in_changes_between_members_as_percent_of_their_mean_size": 30.9}, "B2GP-PLYP-D3(BJ) against ωB97M-V": {"on_each_member's_sign": {"agree": 4, "disagree": 0}, "on_each_pair's_order": {"agree": 6, "disagree": 0}, "mean_difference": 0.0975, "mean_absolute_difference_as_percent_of_the_mean_size": 6.3, "mean_absolute_difference_in_changes_between_members_as_percent_of_their_mean_size": 11.9}, "CCSD(T) against ωB97M-V": {"on_each_member's_sign": {"agree": 4, "disagree": 0}, "on_each_pair's_order": {"agree": 6, "disagree": 0}, "mean_difference": 0.01, "mean_absolute_difference_as_percent_of_the_mean_size": 2.3, "mean_absolute_difference_in_changes_between_members_as_percent_of_their_mean_size": 9.5}}}, {"quantity": "the threshold at 0 K of dissociative ionisation, in eV", "methods_and_checks": ["A threshold is the least energy that an electron has to bring for the parts at rest, with no barrier or resonance calculated, and a negative one means that the step gives out energy. Single points in PySCF, in a triple-zeta basis with diffuse functions (quadruple zeta for CCSD(T)), on ωB97X-D3(BJ) structures, with a shared spin–orbit shift and, unless the value is vertical, zero-point energy. A member may never have been made. Each ion has the lowest form that any start reached. Other isomers weren't searched for, and may lie lower. The check that follows covers only the members that are marked as within it. On 16 measured thresholds of dissociative ionisation (of halomethanes, three hydrides and three carbonyls), ωB97M-V is off by a mean of 0.25 eV (2.1%), which passes the limit of 3% that was set beforehand, as do its trends."], "members": [{"member": "e⁻ + TeBr → Te⁺ + Br + 2 e⁻", "ωB97M-V": 11.14, "PBE0-D3(BJ)": 11.32, "r²SCAN-D4": 11.36, "B2GP-PLYP-D3(BJ)": 11.07, "CCSD(T)": 10.98}, {"member": "e⁻ + TeBr2 → TeBr⁺ + Br + 2 e⁻", "ωB97M-V": 10.65, "PBE0-D3(BJ)": 10.74, "r²SCAN-D4": 10.69, "B2GP-PLYP-D3(BJ)": 10.64, "CCSD(T)": 10.67}, {"member": "e⁻ + TeBr3 → TeBr2⁺ + Br + 2 e⁻", "ωB97M-V": 9.53, "PBE0-D3(BJ)": 9.76, "r²SCAN-D4": 9.84, "B2GP-PLYP-D3(BJ)": 9.62, "CCSD(T)": 9.56}, {"member": "e⁻ + TeBr4 → TeBr3⁺ + Br + 2 e⁻", "ωB97M-V": 9.27, "PBE0-D3(BJ)": 9.47, "r²SCAN-D4": 9.55, "B2GP-PLYP-D3(BJ)": 9.38, "CCSD(T)": 9.31}], "agreement": {"margin": 0.05, "all methods": {"on_each_member's_sign": {"agree": 4, "disagree": 0}, "on_each_pair's_order": {"agree": 6, "disagree": 0}}, "PBE0-D3(BJ) against ωB97M-V": {"on_each_member's_sign": {"agree": 4, "disagree": 0}, "on_each_pair's_order": {"agree": 6, "disagree": 0}, "mean_difference": 0.175, "mean_absolute_difference_as_percent_of_the_mean_size": 1.7, "mean_absolute_difference_in_changes_between_members_as_percent_of_their_mean_size": 6.5}, "r²SCAN-D4 against ωB97M-V": {"on_each_member's_sign": {"agree": 4, "disagree": 0}, "on_each_pair's_order": {"agree": 6, "disagree": 0}, "mean_difference": 0.212, "mean_absolute_difference_as_percent_of_the_mean_size": 2.1, "mean_absolute_difference_in_changes_between_members_as_percent_of_their_mean_size": 12.9}, "B2GP-PLYP-D3(BJ) against ωB97M-V": {"on_each_member's_sign": {"agree": 4, "disagree": 0}, "on_each_pair's_order": {"agree": 6, "disagree": 0}, "mean_difference": 0.03, "mean_absolute_difference_as_percent_of_the_mean_size": 0.7, "mean_absolute_difference_in_changes_between_members_as_percent_of_their_mean_size": 9.5}, "CCSD(T) against ωB97M-V": {"on_each_member's_sign": {"agree": 4, "disagree": 0}, "on_each_pair's_order": {"agree": 6, "disagree": 0}, "mean_difference": -0.0175, "mean_absolute_difference_as_percent_of_the_mean_size": 0.6, "mean_absolute_difference_in_changes_between_members_as_percent_of_their_mean_size": 9.1}}}, {"quantity": "the threshold at 0 K of dissociative attachment, with the electron on what remains, in eV", "methods_and_checks": ["A threshold is the least energy that an electron has to bring for the parts at rest, with no barrier or resonance calculated, and a negative one means that the step gives out energy. Single points in PySCF, in a triple-zeta basis with diffuse functions (quadruple zeta for CCSD(T)), on ωB97X-D3(BJ) structures, with a shared spin–orbit shift and, unless the value is vertical, zero-point energy. A member may never have been made. Each ion has the lowest form that any start reached. Other isomers weren't searched for, and may lie lower. Thresholds of attachment aren't checked against measurements."], "members": [{"member": "e⁻ + TeBr → Te⁻ + Br", "ωB97M-V": 0.24, "PBE0-D3(BJ)": 0.41, "r²SCAN-D4": 0.41, "B2GP-PLYP-D3(BJ)": 0.34, "CCSD(T)": 0.26}, {"member": "e⁻ + TeBr2 → TeBr⁻ + Br", "ωB97M-V": -0.39, "PBE0-D3(BJ)": -0.18, "r²SCAN-D4": -0.16, "B2GP-PLYP-D3(BJ)": -0.27, "CCSD(T)": -0.36}, {"member": "e⁻ + TeBr3 → TeBr2⁻ + Br", "ωB97M-V": -1.76, "PBE0-D3(BJ)": -1.45, "r²SCAN-D4": -1.39, "B2GP-PLYP-D3(BJ)": -1.6, "CCSD(T)": -1.7}, {"member": "e⁻ + TeBr4 → TeBr3⁻ + Br", "ωB97M-V": -2.13, "PBE0-D3(BJ)": -1.82, "r²SCAN-D4": -1.74, "B2GP-PLYP-D3(BJ)": -1.95, "CCSD(T)": -2.04}], "agreement": {"margin": 0.05, "all methods": {"on_each_member's_sign": {"agree": 4, "disagree": 0}, "on_each_pair's_order": {"agree": 6, "disagree": 0}}, "PBE0-D3(BJ) against ωB97M-V": {"on_each_member's_sign": {"agree": 4, "disagree": 0}, "on_each_pair's_order": {"agree": 6, "disagree": 0}, "mean_difference": 0.25, "mean_absolute_difference_as_percent_of_the_mean_size": 22.1, "mean_absolute_difference_in_changes_between_members_as_percent_of_their_mean_size": 6.1}, "r²SCAN-D4 against ωB97M-V": {"on_each_member's_sign": {"agree": 4, "disagree": 0}, "on_each_pair's_order": {"agree": 6, "disagree": 0}, "mean_difference": 0.29, "mean_absolute_difference_as_percent_of_the_mean_size": 25.7, "mean_absolute_difference_in_changes_between_members_as_percent_of_their_mean_size": 9.4}, "B2GP-PLYP-D3(BJ) against ωB97M-V": {"on_each_member's_sign": {"agree": 4, "disagree": 0}, "on_each_pair's_order": {"agree": 6, "disagree": 0}, "mean_difference": 0.14, "mean_absolute_difference_as_percent_of_the_mean_size": 12.4, "mean_absolute_difference_in_changes_between_members_as_percent_of_their_mean_size": 3.3}, "CCSD(T) against ωB97M-V": {"on_each_member's_sign": {"agree": 4, "disagree": 0}, "on_each_pair's_order": {"agree": 6, "disagree": 0}, "mean_difference": 0.05, "mean_absolute_difference_as_percent_of_the_mean_size": 4.4, "mean_absolute_difference_in_changes_between_members_as_percent_of_their_mean_size": 2.8}}}]}